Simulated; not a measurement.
{"formula": "Mn5V2O8(OH)4", "space_group": "C2/m", "property": "effective masses", "method": {"name": "r²SCAN+U without spin–orbit coupling or phonons, as the bare bands' conductivity masses, averaged over each edge's carriers at 300 K", "program": "The DFT code and BoltzTraP2 26.3.1"}, "notes": ["A carrier's mass is the harmonic mean over directions.", "The distance to the next band is the least at one k-point, among the states within 0.1 eV of the edge.", "The masses are averaged over magnetic domains.", "The moments are held in their order, which a real crystal may have lost at 300 K. Another order, even of nearly the same energy, can halve or double a heavy mass.", "Values are capped at 50 mₑ. A heavier mass is only rough, and the interpolation's noise can make it far too light.", "These masses can depend strongly on the U, and with the same U two codes differed by a quarter in one of our tests. Real carriers in such a crystal may hop as small polarons, which are left out.", "The remaining notes are on the crystal's structure and ground state.", "In our tests on oxides of divalent Mn or Ni, the gap in r²SCAN with a U was mostly too narrow, by up to 1.8 eV.", "r²SCAN+U can choose the wrong magnetic order, or give one to a crystal that really has none."], "caution": "Some of these results are doubtful; see the notes after them.", "values": {"electron_mass_mₑ": 18, "electron_masses_by_direction_mₑ": {"at 25° from [10−1]": 10, "at 7° from [101]": 19, "along b": "over 50"}, "electron_density_of_states_mass_mₑ": 16, "effective_density_of_conduction_states_at_300_K_per_cm3": 1.6e+21, "distance_to_the_next_conduction_band_of_its_spin_eV": 0.0, "hole_mass_mₑ": "over 50", "hole_masses_by_direction_mₑ": {"along b": "over 50", "along a": "over 50", "normal to the ab plane": "over 50"}, "hole_density_of_states_mass_mₑ": 15, "effective_density_of_valence_states_at_300_K_per_cm3": 1.5e+21, "distance_to_the_next_valence_band_of_its_spin_eV": 0.18}, "structure": {"cell": {"a": 9.624, "b": 9.55, "c": 5.363, "beta": 97.79}, "sites": [["Mn", "2a", 0, 0, 0], ["Mn", "4g", 0, 0.3486, 0], ["Mn", "4h", 0, 0.1833, 0.5], ["V", "4i", 0.3101, 0, 0.4492], ["O", "4i", 0.1272, 0, 0.3859], ["O", "4i", 0.3763, 0, 0.1656], ["O", "8j", 0.1074, 0.1754, 0.8646], ["O", "8j", 0.1332, 0.3545, 0.3761], ["H", "8j", 0.206, 0.1726, 0.8459]], "relaxed_in": "r²SCAN+U (U = 1.7 eV on Mn and 1 eV on V)", "starting_structure": "a calculated one from the Materials Project"}, "ground_state": {"method": "r²SCAN+U", "program": "dft", "energy_above_hull_meV_per_atom": 0, "magnetic_order": "antiferromagnetic"}, "notes_on_the_results": {"notes": ["Electrons: 10.5 mₑ at 25° from [10−1], 18.9 at 7° from [101] and 59 along b, with a harmonic mean of 18.2. Their density-of-states mass, with all bands and valleys, is 15.7 mₑ. At the edge's own wavevector, the next band of its spin lies 0.07 eV higher. Among the states within 0.1 eV of the edge, that vertical distance falls to zero.", "Holes: 54 mₑ along b, 60 along a and 270 normal to the ab plane, with a harmonic mean of 77. Their density-of-states mass, with all bands and valleys, is 15.3 mₑ. At the edge's own wavevector, the next band of its spin lies 0.20 eV lower. Among the states within 0.1 eV of the edge, that vertical distance falls to about 0.18 eV.", "The magnetic cell is twice as large as the crystal's primitive cell. That folds the bands, so the next band can be the same one, brought from another wavevector.", "A check of the slopes at some points suggests that the interpolation makes the electrons about 8% too heavy."], "on_the_method": {"known_error": "We have no test on magnets or on bands as narrow as its electrons' and holes', whose masses depend strongly on the functional and the U, and whose real carriers often hop as small polarons."}}, "run_times": {"this_property": ["r²SCAN+U single point with band energies, 8 runs (46 atoms, 80 k-points, spin-polarised): from 1.8 min (bands at 14 k-points) to 4.5 min (bands at 160 k-points) on 16 vCPUs (Intel Xeon), summing to 26 min.", "BoltzTraP2, band interpolation and Boltzmann transport (46 atoms, 24 bands, 254 irreducible k-points): 12 s on 4 vCPUs (Intel Xeon).", "Together these used 7.1 vCPU-hours."]}}